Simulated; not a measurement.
{"material": "ZrO2 with La on 6.25% of the cation sites, Y on 6.25% of the cation sites and compensating vacancies on 3.12% of the O sites, stress-free", "series": ["ZrO2 with 2 La on cation sites, 2 X on cation sites and 2 anion vacancies, in a cell of 32 formula units, stress-free: the element X changes", "Fluorite oxides with 2 La on cation sites, 2 Y on cation sites and 2 anion vacancies, in a cell of 32 formula units, stress-free: the host changes", "ZrO2 with n La on cation sites, n Y on cation sites and n anion vacancies, in a cell of 32 formula units, stress-free: the number n changes"], "method": "Plane-wave PAW DFT in our DFT code, with static nuclei, in a neutral periodic cell of 32 formula units, Zr28La2Y2O62. Structures were searched with the learned potential PET-MAD, which also proposed the steps, and relaxed on r²SCAN+rVV10's forces at the k-point (¼, ¼, ¼). Values in r²SCAN, PBEsol and LDA are each relaxed again in that functional, on its own lattice, and HSE06's are single points on the r²SCAN+rVV10 structures. Energies, gaps and charges are taken on four k-points that include Γ, after a search for lower electronic states, which also tries spin in the main method, and in the others if the gap is narrow. A gap is between the last filled and the first empty level there, a defect's included. The smooth cutoff is centred at 570 eV, or 510 eV in HSE06. The cell's edges are free and its angles held, but for the monoclinic phase's own. The polar phase's long axis is a, its polar and spacer layers alternate along b, and its polar axis is c. Space groups are those of the pure oxides. Each phase was tested for a plateau by relaxing its atoms further, towards 0.001 eV/Å, and then its cell if they moved, and any fall of over 0.5 meV per formula unit was kept. The cations are in one fixed quasi-random arrangement. Coordinations are Hoppe's effective ones, with their weighted bond lengths. PET-MAD tried each compensating vacancy or guest anion on each site in turn, separately in each stress-free phase. With several such vacancies that reaches only a few of their arrangements, so a phase's lowest one may lie several to tens of meV per formula unit under the one that is given. The search for the tetragonal phase leans against forms in which Hf and Zr lose their eighth bond, and of two searches for a sevenfold phase, one that keeps it whole is preferred to one that half collapses. Two cells' levels are lined up by the mean electrostatic potential at their O atoms. There is no vibrational, surface or interface energy.", "known_errors": ["The checks against measurements give mean differences, for r²SCAN+rVV10 unless another method is named. Our marks were set beforehand. A value's is in brackets, and changes between compositions or stresses have to be within 50% of their size, with 80% going the right way.", "The polar phase's lattice constants, against measured ones of HfO2 with Ce, Y or Zr and of ZrO2: 0.6% off on 16 values (mark 1%). This met our marks.", "The HSE06 gap, against a film of Hf0.5Zr0.5O2: 6% too high on 1 value (mark 10%). This met our marks.", "The tetragonal phase's energy over the monoclinic's at 0 K, against the heats of that change in hot HfO2 and ZrO2: 28% too high on 2 values (mark 30%); the change is 98% off. This missed our marks.", "Whether the dopants with which one lab found a high remanent polarisation (Y, La, Sr, Ba, Nd, Sm and Er) favour polar over monoclinic HfO2, at 6.25%, more than those with a low one (Al, Ga, In, Mg, Co and Ni): 42 of 42 pairs go the right way. This met our marks. The order within either group wasn't tested.", "Which way HfO2's phases move with more Y, Sr, Ba, Mg or Ce, against experiment: 5 of 6 go the right way. This met our marks. The wrong one is Mg's.", "Other dopants weren't checked, nor the effects of vacancies or strain.", "VASP's r²SCAN+rVV10 differs by 6% on 23 energies (of 36 meV per formula unit on average).", "In undoped crystals, on 33 energies (of 47 meV per formula unit on average), the differences from the RPA are 6% for r²SCAN+rVV10, 33% for r²SCAN, 13% for PBEsol, 35% for LDA and 50% for HSE06.", "A doped cell's stress-free phases are searched twice, the second time harder. So a lower form may remain.", "Another quasi-random arrangement of the dopants changed 84 energies between phases by 24% on average, and 28 meV per formula unit at most."], "doubts": ["Some of these results are doubtful; see the notes after them."], "energy_over_the_polar_phase_meV_per_formula_unit": {"monoclinic (P2₁/c)": {"r²SCAN+rVV10": -3.6, "r²SCAN": -16.6, "PBEsol": -17.3, "HSE06": -26.7, "methods_agree_on_the_sign": "yes among these, but the polar phase isn't kept in LDA"}, "antipolar orthorhombic (Pbca)": {"r²SCAN+rVV10": 1.1, "r²SCAN": 2.1, "PBEsol": 2.3, "HSE06": 2.3, "methods_agree_on_the_sign": "too close to tell among these, but the polar phase isn't kept in LDA"}, "tetragonal (P4₂/nmc)": {"r²SCAN+rVV10": -32.1, "r²SCAN": -25.2, "PBEsol": -31.7, "HSE06": -25.6, "methods_agree_on_the_sign": "yes among these, but the polar phase isn't kept in LDA"}}, "lowest_of_these": {"r²SCAN+rVV10": "tetragonal", "r²SCAN": "tetragonal", "PBEsol": "tetragonal", "HSE06": "monoclinic or tetragonal (within 2 meV)"}, "r²SCAN+rVV10_over_the_polar_phase_in_two_other_quasi_random_arrangements_searched_once_meV_per_formula_unit": [{"monoclinic": -22.9, "antipolar": -16.4, "tetragonal": -63.5}, {"monoclinic": -5.8, "antipolar": -8.2, "tetragonal": -33.8}], "changes": {"from": "ZrO2, stress-free", "the monoclinic (P2₁/c) phase's energy over the polar phase's, in meV per formula unit": {"r²SCAN+rVV10": 30.6, "r²SCAN": 33.8, "PBEsol": 35.4, "HSE06": 36.0, "methods_agree_on_the_sign": "yes among these, but the polar phase isn't kept in LDA"}, "the antipolar orthorhombic (Pbca) phase's energy over the polar phase's, in meV per formula unit": {"r²SCAN+rVV10": 14.9, "r²SCAN": 12.1, "PBEsol": 13.5, "HSE06": 9.7, "methods_agree_on_the_sign": "yes among these, but the polar phase isn't kept in LDA"}, "the tetragonal (P4₂/nmc) phase's energy over the polar phase's, in meV per formula unit": {"r²SCAN+rVV10": -58.9, "r²SCAN": -55.6, "PBEsol": -57.7, "HSE06": -57.3, "methods_agree_on_the_sign": "yes among these, but the polar phase isn't kept in LDA"}, "the polar phase's gap, in eV": {"r²SCAN+rVV10": -0.31, "r²SCAN": -0.3, "PBEsol": -0.25, "HSE06": -0.34, "methods_agree_on_the_sign": "yes among these, but the polar phase isn't kept in LDA"}, "the polar phase's last filled and first empty levels, in eV": {"HSE06": [0.05, -0.28]}}, "phases": {"polar orthorhombic (Pca2₁)": {"search": "PET-MAD relaxed 259 starts, of which 171 kept this phase, and r²SCAN+rVV10 refined 18.", "r²SCAN+rVV10": {"a_b_c_A": [5.266, 5.129, 5.163], "volume_per_cation_site_A3": 34.87, "by_element": {"La": {"coordination": 6.9, "bond_A": 2.415, "bader_charge_e": 2.15}, "Zr": {"coordination": 6.5, "bond_A": 2.141, "bader_charge_e": 2.68}, "Y": {"coordination": 6.9, "bond_A": 2.298, "bader_charge_e": 2.25}, "O": {"coordination": 3.3, "bond_A": 2.154, "bader_charge_e": -1.35}}, "mean_anion_shifts_from_fluorite_A": {"tetragonal_along_a": 0.294, "polar_along_c": 0.207, "antipolar_along_c": 0.195}, "rms_shift_from_the_pure_phase_A": 0.26}, "r²SCAN": {"a_b_c_A": [5.284, 5.139, 5.176]}, "PBEsol": {"a_b_c_A": [5.248, 5.117, 5.15]}, "gap_eV": {"r²SCAN+rVV10": 4.09, "r²SCAN": 4.1, "PBEsol": 3.62, "HSE06": 5.18}, "lowest_sites_found": [{"what": "anion vacancy", "bonded_sites": ["La", "Zr", "Zr"], "nearest_dopant_A": 2.1, "nearest_vacancy_A": 5.9}, {"what": "anion vacancy", "bonded_sites": ["Zr", "Zr", "Zr"], "nearest_dopant_A": 3.6, "nearest_vacancy_A": 5.9}]}, "monoclinic (P2₁/c)": {"search": "PET-MAD relaxed 203 starts, of which 171 kept this phase, and r²SCAN+rVV10 refined 18.", "r²SCAN+rVV10": {"a_b_c_A": [5.316, 5.174, 5.258], "angles_deg": [90.0, 90.0, 97.6], "volume_per_cation_site_A3": 35.83, "by_element": {"La": {"coordination": 7.0, "bond_A": 2.421, "bader_charge_e": 2.15}, "Zr": {"coordination": 6.5, "bond_A": 2.139, "bader_charge_e": 2.67}, "Y": {"coordination": 6.1, "bond_A": 2.249, "bader_charge_e": 2.24}, "O": {"coordination": 3.3, "bond_A": 2.151, "bader_charge_e": -1.35}}}, "r²SCAN": {"a_b_c_A": [5.346, 5.199, 5.261], "angles_deg": [90.0, 90.0, 98.0]}, "PBEsol": {"a_b_c_A": [5.317, 5.179, 5.239], "angles_deg": [90.0, 90.0, 98.3]}, "LDA": {"a_b_c_A": [5.263, 5.133, 5.206], "angles_deg": [90.0, 90.0, 98.0]}, "gap_eV": {"r²SCAN+rVV10": 4.22, "r²SCAN": 4.23, "PBEsol": 3.73, "LDA": 3.71, "HSE06": 5.33}, "last_filled_and_first_empty_levels'_shifts_from_the_polar_phase_eV": {"HSE06": [-0.12, 0.03]}, "lowest_sites_found": [{"what": "anion vacancy", "bonded_sites": ["Y", "Zr", "Zr"], "nearest_dopant_A": 2.1, "nearest_vacancy_A": 8.7}, {"what": "anion vacancy", "bonded_sites": ["Y", "Zr", "Zr"], "nearest_dopant_A": 2.2, "nearest_vacancy_A": 8.7}]}, "antipolar orthorhombic (Pbca)": {"search": "PET-MAD relaxed 171 starts, of which 169 kept this phase, and r²SCAN+rVV10 refined 18.", "r²SCAN+rVV10": {"a_b_c_A": [5.263, 5.138, 5.149], "volume_per_cation_site_A3": 34.81, "by_element": {"La": {"coordination": 6.5, "bond_A": 2.398, "bader_charge_e": 2.15}, "Zr": {"coordination": 6.6, "bond_A": 2.144, "bader_charge_e": 2.68}, "Y": {"coordination": 6.6, "bond_A": 2.286, "bader_charge_e": 2.25}, "O": {"coordination": 3.3, "bond_A": 2.155, "bader_charge_e": -1.35}}}, "r²SCAN": {"a_b_c_A": [5.276, 5.15, 5.164]}, "PBEsol": {"a_b_c_A": [5.25, 5.125, 5.137]}, "LDA": {"a_b_c_A": [5.209, 5.089, 5.097]}, "gap_eV": {"r²SCAN+rVV10": 4.27, "r²SCAN": 4.27, "PBEsol": 3.76, "LDA": 3.78, "HSE06": 5.38}, "last_filled_and_first_empty_levels'_shifts_from_the_polar_phase_eV": {"HSE06": [-0.11, 0.08]}, "lowest_sites_found": [{"what": "anion vacancy", "bonded_sites": ["Zr", "Zr", "Zr"], "nearest_dopant_A": 4.1, "nearest_vacancy_A": 3.0}, {"what": "anion vacancy", "bonded_sites": ["Zr", "Zr", "Zr"], "nearest_dopant_A": 3.6, "nearest_vacancy_A": 3.0}]}, "tetragonal (P4₂/nmc)": {"search": "PET-MAD relaxed 187 starts, of which 184 kept this phase, and r²SCAN+rVV10 refined 18.", "r²SCAN+rVV10": {"a_b_c_A": [5.19, 5.141, 5.14], "volume_per_cation_site_A3": 34.28, "by_element": {"La": {"coordination": 7.8, "bond_A": 2.438, "bader_charge_e": 2.15}, "Zr": {"coordination": 6.8, "bond_A": 2.158, "bader_charge_e": 2.69}, "Y": {"coordination": 7.2, "bond_A": 2.322, "bader_charge_e": 2.26}, "O": {"coordination": 3.4, "bond_A": 2.174, "bader_charge_e": -1.36}}, "rms_shift_from_the_pure_phase_A": 0.26, "share_of_Hf_and_Zr_with_eight_bonds_of_those_that_vacancies_allow": 0.81}, "r²SCAN": {"a_b_c_A": [5.216, 5.152, 5.149]}, "PBEsol": {"a_b_c_A": [5.167, 5.128, 5.128]}, "LDA": {"a_b_c_A": [5.118, 5.088, 5.087]}, "gap_eV": {"r²SCAN+rVV10": 4.39, "r²SCAN": 4.41, "PBEsol": 3.89, "LDA": 3.91, "HSE06": 5.53}, "last_filled_and_first_empty_levels'_shifts_from_the_polar_phase_eV": {"HSE06": [-0.11, 0.23]}, "lowest_sites_found": [{"what": "anion vacancy", "bonded_sites": ["Zr", "Zr", "Zr", "Zr"], "nearest_dopant_A": 4.1, "nearest_vacancy_A": 6.1}, {"what": "anion vacancy", "bonded_sites": ["Zr", "Zr", "Zr", "Zr"], "nearest_dopant_A": 4.1, "nearest_vacancy_A": 6.1}]}, "non-polar orthorhombic (Pbcn)": {"search": "PET-MAD relaxed 387 starts, of which 0 kept this phase, and r²SCAN+rVV10 refined 2.", "not_found": "In r²SCAN+rVV10 it relaxed to a structure nearer to the tetragonal phase. It ended 0.35 Å rms from the pure tetragonal phase, with 3 atoms over 0.7 Å from its sites, and 15% of the way to the antipolar phase. That end lies at -6.9 meV per formula unit from the polar phase."}}, "r²SCAN+rVV10_structure_of_the_polar_phase": {"cell_A": [[10.533, 0.0, 0.0], [0.0, 10.257, 0.0], [0.0, 0.0, 10.327]], "fractional_positions": {"La": "0.0138 0.9944 0.0097; 0.4968 0.4961 0.5074", "Zr": "0.0061 0.0009 0.5013; 0.9869 0.2484 0.2475; 0.9849 0.2376 0.7538; 0.0141 0.5053 0.0001; 0.0186 0.5098 0.4973; 0.9898 0.7385 0.2454; 0.9814 0.7391 0.7442; 0.2401 0.0243 0.2749; 0.2355 0.0048 0.7471; 0.2636 0.2417 0.9992; 0.2398 0.2487 0.5220; 0.2352 0.5081 0.7486; 0.2602 0.7306 0.9867; 0.2528 0.7473 0.5118; 0.5174 0.0039 0.9906; 0.5098 0.0196 0.4928; 0.4883 0.2344 0.2271; 0.4864 0.2380 0.7548; 0.5144 0.5085 0.0058; 0.5113 0.7543 0.2619; 0.7372 0.0099 0.2441; 0.7347 0.0089 0.7379; 0.7677 0.2431 0.9967; 0.7710 0.2439 0.4993; 0.7383 0.5067 0.2498; 0.7358 0.5041 0.7520; 0.7625 0.7373 0.9933; 0.7635 0.7386 0.4951", "Y": "0.2449 0.5201 0.2465; 0.4972 0.7533 0.7555", "O": "0.1408 0.1517 0.1404; 0.1099 0.1433 0.3827; 0.1263 0.1327 0.6308; 0.1241 0.1472 0.8725; 0.0674 0.4095 0.1742; 0.2084 0.4205 0.4358; 0.0845 0.3904 0.6619; 0.1818 0.4043 0.9236; 0.1305 0.6462 0.1135; 0.1115 0.6484 0.3775; 0.1304 0.6368 0.6243; 0.1126 0.6330 0.8675; 0.1323 0.8857 0.1860; 0.1804 0.9197 0.4384; 0.0732 0.8946 0.6644; 0.1812 0.8842 0.8963; 0.3847 0.0896 0.1291; 0.3669 0.1806 0.3816; 0.3800 0.1158 0.6218; 0.3660 0.1041 0.8742; 0.3315 0.3433 0.1629; 0.3364 0.3541 0.6641; 0.4352 0.3363 0.9292; 0.3934 0.6501 0.1296; 0.3696 0.6565 0.3815; 0.3671 0.6186 0.6380; 0.3636 0.5951 0.8855; 0.4100 0.9149 0.3500; 0.3341 0.8648 0.6502; 0.4181 0.8467 0.9400; 0.6320 0.1426 0.1161; 0.6121 0.1383 0.3644; 0.6338 0.1510 0.6165; 0.6164 0.1361 0.8682; 0.5616 0.4147 0.1890; 0.6844 0.3953 0.4187; 0.5770 0.4005 0.6979; 0.6800 0.4056 0.9381; 0.6429 0.6398 0.1296; 0.6227 0.6415 0.3743; 0.6440 0.6381 0.6274; 0.6183 0.6327 0.8850; 0.5896 0.8987 0.1473; 0.6635 0.8888 0.3955; 0.5812 0.9143 0.6414; 0.6663 0.8914 0.8930; 0.8764 0.1209 0.1345; 0.8605 0.1055 0.3791; 0.8854 0.1079 0.6263; 0.8571 0.1127 0.8685; 0.8200 0.3491 0.1714; 0.9420 0.3432 0.4246; 0.8268 0.3451 0.6724; 0.9334 0.3399 0.9244; 0.8866 0.6115 0.1233; 0.8686 0.6066 0.3725; 0.8881 0.6049 0.6212; 0.8646 0.5969 0.8758; 0.8458 0.8594 0.1547; 0.9262 0.8460 0.4086; 0.8258 0.8501 0.6523; 0.9117 0.8309 0.9007"}}, "notes_on_the_results": {"doubts": ["The cell that is listed as the polar phase is strongly distorted, and lies 29% of the way to the tetragonal phase. The other energies count from it.", "In LDA, the polar phase relaxed to a structure nearer to the tetragonal phase. It ended 0.33 Å rms from the pure tetragonal phase, with 4 atoms over 0.7 Å from its sites, and 24% of the way to the antipolar phase."]}, "run_times": ["one phase's search with PET-MAD, and its r²SCAN+rVV10 relaxations in our DFT code, 20 runs (94 atoms): 741 to 5,219 s each on 8 vCPUs (AMD EPYC, AMD EPYC 9755, Intel Xeon).", "tighter r²SCAN+rVV10 relaxations of the phases in our DFT code, 12 runs (94 atoms): 47 to 300 s each on 8 vCPUs (AMD EPYC, Intel Xeon).", "r²SCAN+rVV10 single points in our DFT code, with a search for lower electronic states and Bader charges (94 atoms): 2,474 s on 8 vCPUs (Intel Xeon).", "the phases, bands and saddle relaxed again in r²SCAN, in our DFT code, with steps from PET-MAD (94 atoms): 313 s on 8 vCPUs (Intel Xeon).", "tighter r²SCAN relaxations of the phases in our DFT code (94 atoms): 332 s on 8 vCPUs (Intel Xeon).", "r²SCAN single points in our DFT code, with a search for lower electronic states (94 atoms): 465 s on 8 vCPUs (AMD EPYC).", "the phases, bands and saddle relaxed again in PBEsol, in our DFT code, with steps from PET-MAD (94 atoms): 186 s on 8 vCPUs (Intel Xeon).", "tighter PBEsol relaxations of the phases in our DFT code (94 atoms): 302 s on 8 vCPUs (Intel Xeon).", "PBEsol single points in our DFT code, with a search for lower electronic states (94 atoms): 125 s on 8 vCPUs (Intel Xeon).", "the phases, bands and saddle relaxed again in LDA, in our DFT code, with steps from PET-MAD (94 atoms): 375 s on 8 vCPUs (AMD EPYC).", "tighter LDA relaxations of the phases in our DFT code (94 atoms): 252 s on 8 vCPUs (Intel Xeon).", "LDA single points in our DFT code, with a search for lower electronic states (94 atoms): 67 s on 8 vCPUs (Intel Xeon).", "HSE06 single points in our DFT code, with a search for lower electronic states (94 atoms): 1,231 s on 16 vCPUs (AMD EPYC).", "r²SCAN+rVV10 single points in our DFT code, with a search for lower electronic states, 2 runs (94 atoms): 190 to 278 s each on 8 vCPUs (Intel Xeon)."]}